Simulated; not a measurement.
{"formula": "Sr2PdPt3Ga4", "space_group": "P-4m2", "property": "optical response and colour of a metal", "method": {"name": "r²SCAN", "program": "dft", "known_error": "In our tests on 21 metals, its reflectance near 633 nm missed the measured one by 4 percentage points in the median, but by 19 to 28 in copper, TiN and AuAl₂, and in an earlier test by 38 in VN."}, "notes": ["The spectrum is that of independent particles, without local fields or spin–orbit coupling. The free electrons' damping isn't calculated, but taken as 0.1 eV. The transitions between bands are smeared by 0.1 eV, and their lifetimes, which would smooth peaks and dips, are left out.", "A reflectance is a flat surface's at normal incidence, and the colour is that of its mirror reflection in daylight. They and ε are means over polarisations. The film is free-standing and has that mean ε, and the sunlight is AM1.5G. The sphere is far smaller than the wavelength, and a value for a range is a mean over photon energy.", "The lowest plasmon is taken as the first energy at which ε₁ rises through zero with an ε₂ under 2, or under 5 if that zero is sharp. The strongest peak of energy loss can lie far higher. Over 8 eV ε₁ often grazes zero, so the plasmon can be many eV wide, and another zero could have counted. Its energy hasn't been tested against measurement."], "values": {"unscreened_plasma_energy_of_free_electrons_eV": 4.41, "least_unscreened_plasma_energy_over_polarisations_eV": 3.09, "polarisation_of_plasmon_and_onset": "across c", "lowest_plasmon_eV": 12.5, "interband_onset_eV": null, "reflectance_percent": {"450 nm": 54, "550 nm": 63, "633 nm": 65, "650 nm": 64}, "permittivity_at_633_nm": {"ε1": -10, "ε2": 15}, "interband_ε2": {"0.5 eV": 105, "0.75 eV": 58, "1 eV": 39, "1.25 eV": 27, "1.5 eV": 18, "2 eV": 14, "3 eV": 6.7, "5 eV": 4.6}, "plasmonic_quality_−ε1/ε2_at_633_nm": 0.67, "colour_CIELAB": {"L*": 83, "a*": -1, "b*": 9, "C*": 9}, "sunlight_absorbed_by_an_opaque_piece_percent": 33, "daylight_through_a_10_nm_film_percent": 34, "width_of_hyperbolic_range_eV": 0.0, "absorption_of_a_small_sphere_in_water_um2_per_um3": {"400 to 700 nm": 28, "700 to 1350 nm": 5.0}, "mean_interband_ε2_from_800_to_2500_nm": 45}, "structure": {"cell": {"a": 4.427, "c": 10.097}, "sites": [["Sr", "2g", 0, 0.5, 0.2472], ["Pd", "1a", 0, 0, 0], ["Pt", "1b", 0.5, 0.5, 0], ["Pt", "2g", 0, 0.5, 0.6283], ["Ga", "1c", 0.5, 0.5, 0.5], ["Ga", "1d", 0, 0, 0.5], ["Ga", "2g", 0, 0.5, 0.8779]], "relaxed_in": "r²SCAN", "starting_structure": "a calculated one from the Alexandria database"}, "ground_state": {"method": "r²SCAN", "program": "dft", "energy_above_hull_meV_per_atom": 0, "magnetic_order": "none"}, "notes_on_the_results": {"notes": ["The free electrons' plasma energy is 4.41 eV (4.9 across c and 3.1 along c). The plasmon is given for light polarised across c, where the crystal conducts best. That polarisation's ε₁ first rises through zero at 4.77 eV, but with an ε₂ of 4.0 that is too damped to count as a plasmon. With such a loss a zero counts only if its width is under a fifth of its energy, and this one's width is 3.94 eV. The lowest zero that is sharp, or has little loss, is the plasmon at 12.50 eV.", "Up to 8 eV, the mean ε₂ of the transitions between bands has a local peak of 5.3 at 5.7 eV. For light polarised across c, the ε₂ of the transitions between bands is already over 1 at 0.3 eV, the lowest energy that is looked at, so no onset is given. A clear window, in which it stays under 1 just above the plasmon, is looked for only where the plasmon lies under 5 eV.", "At 633 nm, by axis, ε is −7.4 + 14i across c and −16 + 17i along c. Depending on the polarisation, it reflects 61% across c and 73% along c, a contrast of 12 points.", "Between 0.5 and 5 eV, a small sphere of it in water absorbs with its most prominent peak at 4.22 eV, where its cross-section for each volume is 79 μm² per μm³ and ε is −1.8 + 4.5i for the polarisation that absorbs most. The sphere's plasmon needs ε₁ near −3.5 and a small ε₂.", "From 5.72 eV to 7.28 eV, ε₁ is negative for one polarisation and positive for another, and that is the widest of several such stretches. But to count as hyperbolic it has to be larger in size than ε₂ in both, and no such range is 0.05 eV wide. Within that stretch it comes nearest at 5.85 eV, where ε is 0.74 + 4.6i across c and −1.0 + 6.3i along c."]}, "run_times": {"this_property": ["r²SCAN single point with independent-particle optics (10 atoms, 294 k-points, 147-point k-mesh for the optics, 164 bands, k·p interpolation between the k-points): 1.9 min on 4 vCPUs (AMD EPYC)."]}}